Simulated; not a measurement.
{"series": "Responses to fields and strains: Hf0.5Zr0.5O2 with 2 Gd on cation sites and 1 anion vacancy, in a cell of 32 formula units, as a (111) film", "what_changes": "the strain", "about": "These values are gathered from the members' own records, and the series may have further members that aren't given here. A pair of members is compared in the methods that have both. The methods disagree on it if two put it in opposite orders, each by more than any stated margin, and it's otherwise too close to tell if one is within that margin. Signs are counted likewise. A percentage is null where the mean size is within the margin. Agreement between methods doesn't show that they're right.", "quantities": [{"quantity": "the polar phase's static permittivity normal to the film", "methods_and_checks": ["DFT, for one domain at 0 K, from structures that the learned potential PET-MAD proposed. Each functional has its own relaxations. Against measurements, the static permittivity of stress-free cells in r²SCAN+rVV10 had errors of −31 to +145% (8 values) in HfO2 and its alloys and −11 to +27% (6 values) in ZrO2 and its alloys."], "members": [{"member": "-3%", "r²SCAN+rVV10": 23.8, "r²SCAN": 24.9, "PBEsol": 25.3, "LDA": 24.0}, {"member": "-2%", "r²SCAN+rVV10": 23.0, "r²SCAN": 23.8, "PBEsol": 24.4, "LDA": 23.0}, {"member": "-1%", "r²SCAN+rVV10": 22.8, "r²SCAN": 23.5, "PBEsol": 24.1, "LDA": 22.8}, {"member": "0%", "r²SCAN+rVV10": 22.9, "r²SCAN": 23.6, "PBEsol": 24.2, "LDA": 22.9}, {"member": "1%", "r²SCAN+rVV10": 23.4, "r²SCAN": 24.2, "PBEsol": 24.8, "LDA": 23.5}, {"member": "2%", "r²SCAN+rVV10": 25.0, "r²SCAN": 26.0, "PBEsol": 26.6, "LDA": 25.3}, {"member": "3%", "note": "In r²SCAN the polar cell lies 26% of the way from the pure phase to the tetragonal phase, so its piezoelectric constants can be far from an undistorted one's.", "r²SCAN+rVV10": 28.6, "r²SCAN": 31.4, "PBEsol": 30.9, "LDA": 28.1}], "agreement": {"margin": 0.3, "all methods": {"on_each_member's_sign": {"agree": 7, "disagree": 0}, "on_each_pair's_order": {"agree": 18, "disagree": 0, "too_close_to_tell": 3}}, "r²SCAN against r²SCAN+rVV10": {"on_each_member's_sign": {"agree": 7, "disagree": 0}, "on_each_pair's_order": {"agree": 18, "disagree": 0, "too_close_to_tell": 3}, "mean_difference": 1.13, "mean_absolute_difference_as_percent_of_the_mean_size": 4.7, "mean_absolute_difference_in_changes_between_members_as_percent_of_their_mean_size": 32.6}, "PBEsol against r²SCAN+rVV10": {"on_each_member's_sign": {"agree": 7, "disagree": 0}, "on_each_pair's_order": {"agree": 18, "disagree": 0, "too_close_to_tell": 3}, "mean_difference": 1.54, "mean_absolute_difference_as_percent_of_the_mean_size": 6.4, "mean_absolute_difference_in_changes_between_members_as_percent_of_their_mean_size": 16.5}, "LDA against r²SCAN+rVV10": {"on_each_member's_sign": {"agree": 7, "disagree": 0}, "on_each_pair's_order": {"agree": 18, "disagree": 0, "too_close_to_tell": 3}, "mean_difference": 0.0143, "mean_absolute_difference_as_percent_of_the_mean_size": 0.6, "mean_absolute_difference_in_changes_between_members_as_percent_of_their_mean_size": 12.9}}}, {"quantity": "the polar phase's e33, in C/m²", "methods_and_checks": ["DFT, for one domain at 0 K, from structures that the learned potential PET-MAD proposed. Each functional has its own relaxations. Signs are for an axis along the polarisation, as counted from the fluorite structure. This quantity wasn't checked against measurements in HfO2 or ZrO2."], "members": [{"member": "-3%", "r²SCAN+rVV10": -2.43, "r²SCAN": -2.04, "PBEsol": -2.29, "LDA": -2.9}, {"member": "-2%", "r²SCAN+rVV10": -1.92, "r²SCAN": -1.63, "PBEsol": -1.78, "LDA": -2.13}, {"member": "-1%", "r²SCAN+rVV10": -1.63, "r²SCAN": -1.39, "PBEsol": -1.5, "LDA": -1.76}, {"member": "0%", "r²SCAN+rVV10": -1.45, "r²SCAN": -1.27, "PBEsol": -1.33, "LDA": -1.53}, {"member": "1%", "r²SCAN+rVV10": -1.38, "r²SCAN": -1.25, "PBEsol": -1.25, "LDA": -1.39}, {"member": "2%", "r²SCAN+rVV10": -1.48, "r²SCAN": -1.47, "PBEsol": -1.36, "LDA": -1.38}, {"member": "3%", "note": "In r²SCAN the polar cell lies 26% of the way from the pure phase to the tetragonal phase, so its piezoelectric constants can be far from an undistorted one's.", "r²SCAN+rVV10": -2.12, "r²SCAN": -2.6, "PBEsol": -2.18, "LDA": -1.83}], "agreement": {"margin": 0.015, "all methods": {"on_each_member's_sign": {"agree": 7, "disagree": 0}, "on_each_pair's_order": {"agree": 16, "disagree": 4, "too_close_to_tell": 1}}, "r²SCAN against r²SCAN+rVV10": {"on_each_member's_sign": {"agree": 7, "disagree": 0}, "on_each_pair's_order": {"agree": 19, "disagree": 2}, "mean_difference": 0.109, "mean_absolute_difference_as_percent_of_the_mean_size": 13.9, "mean_absolute_difference_in_changes_between_members_as_percent_of_their_mean_size": 66.5}, "PBEsol against r²SCAN+rVV10": {"on_each_member's_sign": {"agree": 7, "disagree": 0}, "on_each_pair's_order": {"agree": 21, "disagree": 0}, "mean_difference": 0.103, "mean_absolute_difference_as_percent_of_the_mean_size": 6.8, "mean_absolute_difference_in_changes_between_members_as_percent_of_their_mean_size": 13.2}, "LDA against r²SCAN+rVV10": {"on_each_member's_sign": {"agree": 7, "disagree": 0}, "on_each_pair's_order": {"agree": 18, "disagree": 2, "too_close_to_tell": 1}, "mean_difference": -0.0729, "mean_absolute_difference_as_percent_of_the_mean_size": 10.4, "mean_absolute_difference_in_changes_between_members_as_percent_of_their_mean_size": 61.3}}}, {"quantity": "the polar phase's d33 with its plane clamped, in pm/V", "methods_and_checks": ["DFT, for one domain at 0 K, from structures that the learned potential PET-MAD proposed. Each functional has its own relaxations. Signs are for an axis along the polarisation, as counted from the fluorite structure. This quantity wasn't checked against measurements in HfO2 or ZrO2."], "members": [{"member": "-3%", "r²SCAN+rVV10": -5.68, "r²SCAN": -6.45, "PBEsol": -5.61, "LDA": -5.39}, {"member": "-2%", "r²SCAN+rVV10": -3.91, "r²SCAN": -4.13, "PBEsol": -3.72, "LDA": -3.39}, {"member": "-1%", "r²SCAN+rVV10": -3.04, "r²SCAN": -3.16, "PBEsol": -2.82, "LDA": -2.52}, {"member": "0%", "r²SCAN+rVV10": -2.37, "r²SCAN": -2.45, "PBEsol": -2.1, "LDA": -1.8}, {"member": "1%", "r²SCAN+rVV10": -1.62, "r²SCAN": -1.69, "PBEsol": -1.25, "LDA": -0.88}, {"member": "2%", "r²SCAN+rVV10": -0.42, "r²SCAN": -0.38, "PBEsol": 0.25, "LDA": 0.66}, {"member": "3%", "note": "In r²SCAN the polar cell lies 26% of the way from the pure phase to the tetragonal phase, so its piezoelectric constants can be far from an undistorted one's.", "r²SCAN+rVV10": 1.26, "r²SCAN": 2.29, "PBEsol": 2.16, "LDA": 2.3}], "agreement": {"margin": 0.05, "all methods": {"on_each_member's_sign": {"agree": 6, "disagree": 1}, "on_each_pair's_order": {"agree": 21, "disagree": 0}}, "r²SCAN against r²SCAN+rVV10": {"on_each_member's_sign": {"agree": 7, "disagree": 0}, "on_each_pair's_order": {"agree": 21, "disagree": 0}, "mean_difference": -0.0271, "mean_absolute_difference_as_percent_of_the_mean_size": 12.7, "mean_absolute_difference_in_changes_between_members_as_percent_of_their_mean_size": 20.4}, "PBEsol against r²SCAN+rVV10": {"on_each_member's_sign": {"agree": 6, "disagree": 1}, "on_each_pair's_order": {"agree": 21, "disagree": 0}, "mean_difference": 0.384, "mean_absolute_difference_as_percent_of_the_mean_size": 14.7, "mean_absolute_difference_in_changes_between_members_as_percent_of_their_mean_size": 12.3}, "LDA against r²SCAN+rVV10": {"on_each_member's_sign": {"agree": 6, "disagree": 1}, "on_each_pair's_order": {"agree": 21, "disagree": 0}, "mean_difference": 0.68, "mean_absolute_difference_as_percent_of_the_mean_size": 26.0, "mean_absolute_difference_in_changes_between_members_as_percent_of_their_mean_size": 12.4}}}, {"quantity": "the tetragonal phase's static permittivity normal to the film, with its fourfold axis at about 55° to the film's normal", "methods_and_checks": ["DFT, for one domain at 0 K, from structures that the learned potential PET-MAD proposed. Each functional has its own relaxations. Against measurements, the static permittivity of stress-free cells in r²SCAN+rVV10 had errors of −31 to +145% (8 values) in HfO2 and its alloys and −11 to +27% (6 values) in ZrO2 and its alloys."], "members": [{"member": "-3%", "note": "In every method the tetragonal cell has distorted with the cell's own period, and only 19 to 69% of the Hf and Zr that could have eight bonds keep them. That can halve its permittivity.", "r²SCAN+rVV10": 26.8, "PBEsol": 26.4, "LDA": 38.6}, {"member": "-2%", "note": "In every method the tetragonal cell has distorted with the cell's own period, and only 30 to 50% of the Hf and Zr that could have eight bonds keep them. That can halve its permittivity.", "r²SCAN+rVV10": 31.0, "r²SCAN": 30.2, "PBEsol": 31.6, "LDA": 36.0}, {"member": "-1%", "note": "In r²SCAN+rVV10, r²SCAN and PBEsol the tetragonal cell has distorted with the cell's own period, and only 65 to 72% of the Hf and Zr that could have eight bonds keep them. That can halve its permittivity. The other methods are in a less distorted form.", "r²SCAN+rVV10": 48.3, "r²SCAN": 85.0, "PBEsol": 52.6, "LDA": 49.9}, {"member": "0%", "note": "In every method the tetragonal cell has distorted with the cell's own period, and only 46 to 57% of the Hf and Zr that could have eight bonds keep them. That can halve its permittivity.", "r²SCAN+rVV10": 37.3, "r²SCAN": 40.6, "PBEsol": 39.3, "LDA": 34.5}, {"member": "1%", "note": "In every method the tetragonal cell has distorted with the cell's own period, and only 57 to 69% of the Hf and Zr that could have eight bonds keep them. That can halve its permittivity.", "r²SCAN+rVV10": 33.9, "r²SCAN": 37.2, "PBEsol": 35.7, "LDA": 32.9}, {"member": "2%", "note": "In every method the tetragonal cell has distorted with the cell's own period, and only 30 to 50% of the Hf and Zr that could have eight bonds keep them. That can halve its permittivity.", "r²SCAN+rVV10": 31.9, "r²SCAN": 33.7, "PBEsol": 35.8, "LDA": 29.2}, {"member": "3%", "note": "In every method the tetragonal cell has distorted with the cell's own period, and only 15 to 23% of the Hf and Zr that could have eight bonds keep them. That can halve its permittivity.", "r²SCAN+rVV10": 23.6, "r²SCAN": 24.1, "PBEsol": 24.9, "LDA": 23.4}], "agreement": {"margin": 0.5, "all methods": {"on_each_member's_sign": {"agree": 7, "disagree": 0}, "on_each_pair's_order": {"agree": 13, "disagree": 7, "too_close_to_tell": 1}}, "PBEsol against r²SCAN+rVV10": {"on_each_member's_sign": {"agree": 7, "disagree": 0}, "on_each_pair's_order": {"agree": 20, "disagree": 0, "too_close_to_tell": 1}, "mean_difference": 1.93, "mean_absolute_difference_as_percent_of_the_mean_size": 6.1, "mean_absolute_difference_in_changes_between_members_as_percent_of_their_mean_size": 21.8}, "LDA against r²SCAN+rVV10": {"on_each_member's_sign": {"agree": 7, "disagree": 0}, "on_each_pair's_order": {"agree": 14, "disagree": 7}, "mean_difference": 1.67, "mean_absolute_difference_as_percent_of_the_mean_size": 10.8, "mean_absolute_difference_in_changes_between_members_as_percent_of_their_mean_size": 63.1}, "r²SCAN against r²SCAN+rVV10": {"on_each_member's_sign": {"agree": 6, "disagree": 0}, "on_each_pair's_order": {"agree": 15, "disagree": 0}, "mean_difference": 7.47, "mean_absolute_difference_as_percent_of_the_mean_size": 22.5, "mean_absolute_difference_in_changes_between_members_as_percent_of_their_mean_size": 136.7}}}, {"quantity": "the monoclinic phase's static permittivity normal to the film, with its long axis (when stress-free) at about 55° to the film's normal, its twofold axis at about 55° to the film's normal and the normal within its obtuse angle", "methods_and_checks": ["DFT, for one domain at 0 K, from structures that the learned potential PET-MAD proposed. Each functional has its own relaxations. Against measurements, the static permittivity of stress-free cells in r²SCAN+rVV10 had errors of −31 to +145% (8 values) in HfO2 and its alloys and −11 to +27% (6 values) in ZrO2 and its alloys."], "members": [{"member": "2%", "r²SCAN+rVV10": 19.9, "r²SCAN": 20.3, "PBEsol": 20.8, "LDA": 19.7}, {"member": "3%", "r²SCAN+rVV10": 19.6, "r²SCAN": 19.9, "PBEsol": 20.4, "LDA": 19.4}], "agreement": {"margin": 0.2, "all methods": {"on_each_member's_sign": {"agree": 2, "disagree": 0}, "on_each_pair's_order": {"agree": 1, "disagree": 0}}, "r²SCAN against r²SCAN+rVV10": {"on_each_member's_sign": {"agree": 2, "disagree": 0}, "on_each_pair's_order": {"agree": 1, "disagree": 0}, "mean_difference": 0.35, "mean_absolute_difference_as_percent_of_the_mean_size": 1.8, "mean_absolute_difference_in_changes_between_members_as_percent_of_their_mean_size": 33.3}, "PBEsol against r²SCAN+rVV10": {"on_each_member's_sign": {"agree": 2, "disagree": 0}, "on_each_pair's_order": {"agree": 1, "disagree": 0}, "mean_difference": 0.85, "mean_absolute_difference_as_percent_of_the_mean_size": 4.3, "mean_absolute_difference_in_changes_between_members_as_percent_of_their_mean_size": 33.3}, "LDA against r²SCAN+rVV10": {"on_each_member's_sign": {"agree": 2, "disagree": 0}, "on_each_pair's_order": {"agree": 1, "disagree": 0}, "mean_difference": -0.2, "mean_absolute_difference_as_percent_of_the_mean_size": 1.0, "mean_absolute_difference_in_changes_between_members_as_percent_of_their_mean_size": 0.0}}}]}